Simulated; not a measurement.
{"formula": "UBrClF", "space_group": "R3m", "property": "one free layer's structure and bands, and the energy to peel it off the crystal", "method": {"name": "r²SCAN+rVV10, with HSE06 for the gap that is marked so", "program": "dft", "known_error": "Layers with moments or a Hubbard U are all but untested against measurement, and in our tests of r²SCAN+rVV10 on others its exfoliation energies lay within the wide scatter of measurements for three crystals and 35% under the one measurement for a fourth, the gaps of 11 monolayers were on average a fifth narrower than tunnelling spectra give on a substrate (which itself narrows them), and the ionisation energies of three dichalcogenides were within 0.15 eV of the usual values on a substrate, so that with the narrow gaps their affinities came out 0.4 to 0.6 eV too large, while wide-gap BN's ionisation energy was 1.5 eV too small. Those tests were all without HSE06."}, "notes": ["The gap is called direct or indirect in the zone of the layer's magnetic cell.", "X lies along the layer's a, and Y along its b.", "The f electrons may fill other orbitals in each run in HSE06 or with spin–orbit coupling, which isn't checked, so those gaps are less sure.", "The layer is polar, so its ionisation energies and affinities are for its lower face and then its upper one, by the heights in its structure.", "The layer's other figures leave out spin–orbit coupling.", "The free layer keeps the order of spins that it has within the crystal, and no other was tried.", "The shortest contact between the crystal's layers is Br–Cl.", "The layer was relaxed with about 14 Å of vacuum between its images, keeping its symmetry, and wasn't tested for distortions or unstable vibrations. Its cell is converged to about 0.3% by its stress, with any steps made between relaxations in fixed cells.", "The space group and the ground state are the bulk crystal's, as are the sizes of the errors in the later notes, though their warnings about the method hold for the layer too.", "The remaining notes are on the crystal's structure and ground state.", "A partly filled 5f shell has several states in r²SCAN, and a calculation can end in one that is up to 0.1 eV per atom above the lowest, with another gap and another ranking of the magnetic orders.", "The ground state's moments on uranium are the spins alone, without the orbital moments that spin–orbit coupling brings. The real moments on uranium, and their order, may be quite different, or they may vanish.", "r²SCAN puts the filled 5f levels of uranium too high and the empty ones too low, so the real gap may be much wider than r²SCAN's, as it was by 1.5 to 2 eV in our tests of three dioxides.", "With spin–orbit coupling a gap in r²SCAN+rVV10 is usually too narrow, so it needn't be nearer the real one than the gap without.", "r²SCAN+rVV10 can choose the wrong magnetic order, or give one to a crystal that really has none."], "caution": "Some of these results are doubtful; see the notes after them.", "values": {"exfoliation_energy_meV_per_Å2": 12.0, "exfoliation_energy_meV_per_atom": 45, "layer_band_gap_eV": 1.52, "layer_gap_is_direct": null, "layer_least_direct_gap_eV": 1.52, "layer_least_direct_gap_at": "a point 0.3 of the way from Γ to X", "layer_band_gap_hse06_eV": 2.87, "layer_band_gap_with_spin_orbit_eV": 1.39, "layer_ionisation_energy_eV": [4.67, 4.83], "layer_electron_affinity_eV": [3.15, 3.31], "layer_step_in_vacuum_level_eV": 0.16, "layer_magnetic_order": "antiferromagnetic", "layer_thickness_between_outermost_nuclei_Å": 3.7, "layer_strain_when_freed_percent": 0.0, "layer_spacing_in_the_crystal_Å": 6.63, "shortest_contact_between_layers_Å": 3.79}, "structure": {"free_layer": {"layer_group_in_its_standard_setting": "p3m1", "cell": {"a": 7.207, "b": 8.318, "gamma": 90.0}, "columns": ["element", "x", "y", "height_Å", "moment_within_its_sphere_μB"], "atoms": [["U", 0.3333, 0.0, -0.109, -2.5], ["U", 0.3333, 0.5, -0.109, 2.5], ["U", 0.8333, 0.25, -0.109, 2.5], ["U", 0.8333, 0.75, -0.109, -2.5], ["Br", 0.4999, 0.25, 1.851, -0.01], ["Br", 0.4999, 0.75, 1.851, 0.01], ["Br", 0.9999, 0.0, 1.851, 0.01], ["Br", 0.9999, 0.5, 1.851, -0.01], ["Cl", 0.4999, 0.25, -1.851, 0.0], ["Cl", 0.4999, 0.75, -1.851, 0.0], ["Cl", 0.9999, 0.0, -1.851, 0.0], ["Cl", 0.9999, 0.5, -1.851, 0.0], ["F", 0.1664, 0.25, -0.129, 0.0], ["F", 0.1664, 0.75, -0.129, 0.0], ["F", 0.6664, 0.0, -0.129, 0.0], ["F", 0.6664, 0.5, -0.129, 0.0]], "relaxed_in": "r²SCAN+rVV10"}, "bulk_crystal": {"cell": {"a": 4.16, "c": 19.879}, "sites": [["U", "3a", 0, 0, 0], ["Br", "3a", 0, 0, 0.432], ["Cl", "3a", 0, 0, 0.2464], ["F", "3a", 0, 0, 0.6659]], "relaxed_in": "r²SCAN+rVV10", "starting_structure": "a calculated one from the Alexandria database"}}, "ground_state": {"method": "r²SCAN+rVV10", "program": "dft", "energy_above_hull_meV_per_atom": 19, "magnetic_order": "antiferromagnetic"}, "notes_on_the_results": {"notes": ["Those differ slightly, which adds to the error of any difference between the runs, and can by itself fail a check.", "The layer's gap comes out indirect, with its valence top at a point 0.5 of the way from Γ to X and its conduction bottom at Γ, but by under 0.1 eV, too little for the method to settle.", "In HSE06, by the DFT code, at the same positions and without spin–orbit coupling or a dipole correction, the layer's gap is 2.87 eV. The crystal's gap in HSE06 is 2.73 eV.", "In the DFT code's r²SCAN+rVV10, with no dipole correction, the layer's gap is 1.39 eV with spin–orbit coupling and 1.52 eV without. The run with the coupling was started with the spins along the layer's normal.", "The cell given is the layer's magnetic one, with 4 times the area of its chemical cell.", "The layer keeps about the crystal's gap, which suggests that its f electrons fill the same orbitals. If they don't, the exfoliation energy may be far off."]}, "run_times": {"this_property": ["r²SCAN+rVV10 single point, 7 runs (16 atoms, spin-polarised): from 2.5 min (12 k-points, cell with vacuum) to 14 min (48 k-points) on 16 vCPUs, summing to 38 min.", "r²SCAN+rVV10 relaxation in a fixed cell, 3 runs (16 atoms, 12 k-points, spin-polarised, cell with vacuum): from 3.4 min (3 steps) to 6.2 min (5 steps) on 16 vCPUs (Intel Xeon), summing to 14 min.", "r²SCAN+rVV10 single point (16 atoms, 48 k-points, spin-polarised): 15 s on 16 vCPUs (AMD EPYC).", "r²SCAN+rVV10 single point with band energies, 5 runs (16 atoms, spin-polarised, cell with vacuum): from 87 s (12 k-points, bands at 36 k-points) to 6.4 min (12 k-points, bands at 47 k-points) on 16 vCPUs, summing to 21 min.", "HSE06 single point with band energies, 2 runs (16 atoms, 9 k-points, bands at 3 k-points, spin-polarised, cell with vacuum): 25 to 34 min each on 32 vCPUs (Intel Xeon).", "HSE06 single point with band energies, 2 runs (16 atoms, 20 k-points, bands at 3 k-points, spin-polarised): 22 to 31 min each on 16 vCPUs (Intel Xeon).", "PBEsol+U single point, 4 runs (16 atoms, spin-polarised): from 24 s to 6.4 min (both of those: 8 k-points) on 4 vCPUs (Intel Xeon), summing to 9.8 min.", "PBEsol+U single point (16 atoms, 4 k-points, spin-polarised, cell with vacuum): 2.6 min on 16 vCPUs (Intel Xeon).", "PBEsol+U search for the lowest filling of the orbitals, 2 runs (16 atoms, spin-polarised, light settings): 3.8 min (4 k-points, cell with vacuum) and 6.9 min (8 k-points) on 4 vCPUs (Intel Xeon).", "PBEsol+U single point, with its SCF unconverged (16 atoms, 8 k-points, spin-polarised): 6.2 min on 4 vCPUs (Intel Xeon).", "r²SCAN+rVV10+SOC single point with band energies, 2 runs (16 atoms, 9 k-points, cell with vacuum): 43 s (with a search for the band edges over many further k-points) and 2.1 min (bands at 15 k-points) on 16 vCPUs.", "Together these used 69 vCPU-hours."]}}